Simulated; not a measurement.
{"formula": "Cu15Ta3Nb2S20", "space_group": "P-42m", "property": "relaxed structure and formation energy", "method": {"name": "r²SCAN", "program": "dft", "known_error": "On compounds other than oxides and halides in our tests, it missed measured formation enthalpies by 0.06 eV per atom and volumes by 1.6% on average. Its competing phases and elements may have used any of our builds. Put on one zero, their energies agreed within 0.13 meV per atom in nine of ten, but about one magnetic run in fifty ended in another state."}, "notes": ["A learned potential took the relaxation's first steps, and DFT finished it. No distortion of lower symmetry was looked for, except any that an order of spins or orbitals brings, so the crystal may be unstable against one.", "The values with spin–orbit coupling rest on a further run, with no atom moved. All the others leave it out.", "The hull is built from a list of measured and predicted phases of these elements, in the same method. Most of those were relaxed by a learned potential and then loosely by DFT, which in a few left the potential's cell as it was.", "In our tests the cohesive energies of 22 transition metals missed by 0.4 eV per atom on average, and a compound carries its elements' errors in proportion.", "A label such as Cu1 counts that element's sites, in the structure's order.", "The formation energy is relative to fcc Cu, bcc Ta, bcc Nb and orthorhombic S₈.", "Our list of phases has no other structure of this formula, so none was compared.", "r²SCAN puts Cu's and Ag's filled d levels too high, so such a compound's gap is typically 0.6 to 1.1 eV too narrow, and can close."], "caution": "Some of these results are doubtful; see the notes after them.", "structure": {"cell": {"a": 5.49, "c": 27.449}, "sites": [["Cu", "1a", 0, 0, 0], ["Cu", "2f", 0.5, 0, 0.5], ["Cu", "2g", 0, 0, 0.1996], ["Cu", "2g", 0, 0, 0.3999], ["Cu", "4m", 0, 0.5, 0.0999], ["Cu", "4m", 0, 0.5, 0.2999], ["Ta", "1c", 0, 0, 0.5], ["Ta", "2g", 0, 0, 0.2998], ["Nb", "2g", 0, 0, 0.0999], ["S", "4n", 0.2431, 0.2431, 0.0513], ["S", "4n", 0.2425, 0.2425, 0.2513], ["S", "4n", 0.2425, 0.2425, 0.4515], ["S", "4n", 0.2425, 0.2425, 0.6516], ["S", "4n", 0.243, 0.243, 0.8515]], "relaxed_in": "r²SCAN", "before_relaxation": {"source": "a guess, made by putting other elements into another crystal's structure, and relaxing or resizing it with learned potentials", "space_group": "P-42m", "cell": {"a": 5.497, "c": 27.476}, "sites": [["Cu", "1a", 0, 0, 0], ["Cu", "2f", 0.5, 0, 0.5], ["Cu", "2g", 0, 0, 0.2003], ["Cu", "2g", 0, 0, 0.4002], ["Cu", "4m", 0, 0.5, 0.1003], ["Cu", "4m", 0, 0.5, 0.3003], ["Ta", "1c", 0, 0, 0.5], ["Ta", "2g", 0, 0, 0.3002], ["Nb", "2g", 0, 0, 0.1002], ["S", "4n", 0.2423, 0.2423, 0.0517], ["S", "4n", 0.2422, 0.2422, 0.2519], ["S", "4n", 0.2422, 0.2422, 0.4516], ["S", "4n", 0.2422, 0.2422, 0.6514], ["S", "4n", 0.2424, 0.2424, 0.8513]]}}, "values": {"formation_energy_eV_per_atom": -0.719, "energy_above_hull_meV_per_atom": 0, "cohesive_energy_eV_per_atom": 4.57, "band_gap_eV": 1.88, "density_g_per_cm3": 4.66, "volume_Å3_per_atom": 20.68, "magnetic_order": "none", "formation_energy_with_spin_orbit_eV_per_atom": -0.718, "band_gap_with_spin_orbit_eV": 1.84, "dimensions_of_bonding": 3, "is_polar": false, "nearest_neighbours_Å": {"Nb–S": 2.31, "Ta–S": 2.31, "Cu–S": 2.35}, "neighbours": {"Cu1 and Cu5": "4 S at 2.35 to 2.36 Å and 2 Nb at 2.74 Å [CuS₄ tetrahedron]", "Cu2, Cu4 and Cu6": "4 S at 2.35 to 2.36 Å and 2 Ta at 2.74 to 2.75 Å [CuS₄ tetrahedron]", "Cu3": "4 S (2 at 2.35 and 2 at 2.36 Å), 1 Nb at 2.74 Å and 1 Ta at 2.75 Å [CuS₄ tetrahedron]", "Ta1 and Ta2": "4 S at 2.31 Å and 6 Cu at 2.74 to 2.75 Å [TaS₄ tetrahedron]", "Nb": "4 S at 2.31 Å and 6 Cu at 2.74 Å [NbS₄ tetrahedron]", "S1 and S5": "1 Nb at 2.31 Å and 3 Cu at 2.35 to 2.36 Å", "S2, S3 and S4": "1 Ta at 2.31 Å and 3 Cu at 2.35 to 2.36 Å"}, "shortest_distances_of_other_pairs_Å": {"Cu–Cu": 3.88}, "lowest_mixture_of_other_formulas": [{"formula": "Cu3TaS4", "space_group": "P-43m", "share_of_atoms": 0.6, "formation_energy_eV_per_atom": -0.722, "structure_is_from": "the Materials Project"}, {"formula": "Cu3NbS4", "space_group": "P-43m", "share_of_atoms": 0.4, "formation_energy_eV_per_atom": -0.715, "structure_is_from": "the Materials Project"}], "energy_above_that_mixture_meV_per_atom": 0}, "notes_on_the_results": {"notes": ["Through their 4 S, Cu1 and Cu5 each share edges with 2 Nb, and corners with 8 Cu (Cu–S–Cu 111°). Through their 4 S, Cu2, Cu4 and Cu6 each share edges with 2 Ta, and corners with 8 Cu (Cu–S–Cu 111°). Through its 4 S, Cu3 shares edges with 1 Ta and 1 Nb, and corners with 8 Cu (Cu–S–Cu 111°). Through its 4 S, each Ta shares edges with 6 Cu. Through its 4 S, Nb shares edges with 6 Cu.", "The relaxed crystal is itself among the listed phases, one built by analogy with a form of Cu₁₅Nb₂V₃S₂₀.", "No moments survive from a start with parallel spins.", "Whether the band gap is direct is left open, since the calculated cell is nearly 5 copies of a smaller one, whose bands it folds together."]}, "run_times": {"relaxation_and_ground_state": ["The learned potential PET-MAD, first guess at the structure, which DFT may not use (40 atoms): 17 s on 4 vCPUs (AMD EPYC).", "r²SCAN single point, 2 runs (40 atoms): 21 s (50 k-points) and 22 s (25 k-points, spin-polarised) on 16 vCPUs (AMD EPYC).", "r²SCAN single point (40 atoms, 16 k-points): 20 s on 4 vCPUs (AMD EPYC).", "r²SCAN relaxation (40 atoms, 25 k-points, 4 steps): 22 s on 16 vCPUs (AMD EPYC).", "r²SCAN single point with band energies, 2 runs (40 atoms, 25 k-points): 34 s (bands at 25 k-points) and 41 s (bands at 24 k-points) on 16 vCPUs (AMD EPYC).", "r²SCAN+SOC single point with band energies (40 atoms, 16 k-points, bands at 11 k-points): 62 s on 16 vCPUs (AMD EPYC).", "Together these used 56 vCPU-minutes."]}}